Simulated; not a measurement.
{"formula": "LiLa2Te4", "space_group": "P2_1/m", "property": "orbital make-up of the electronic states", "method": {"name": "r²SCAN+rVV10, with Löwdin's projections of the states", "program": "our DFT code", "known_error": "In our tests on 61 crystals, our DFT code and VASP agreed within 0.05 eV on a centre and 1 point on a share nine times in ten, but another choice of orbitals often changes a share by 10 to 60% of itself, and typically moves a centre by 0.1 eV, or by 0.3 for an early metal's d and 0.7 for a metal's p."}, "notes": ["Our DFT code projects the states on free atoms' orbitals, made orthogonal by Löwdin's method, and our own script averages over energy, so counts and shares are approximate.", "A shell's centre is the mean energy of the middle 80% of its filled states, over all its element's atoms, and its marks are the means around their 10% and 90% points. Its count includes its share of the bonds, so a formally empty shell has one too.", "Energies are from the Fermi level, and states are counted down to −12 eV, or −17 for La 5d, Te 5s and Te 5p. A shell may have gaps between its marks, so its centre is a mean and needn't be a level. Weight in a distant band can pull a mark far out, and the centre too.", "Densities of states are of both spins, and are converged to about 5%, except beside narrow peaks and in dips. Those at the Fermi level are averaged over about 0.1 eV, so beside a steep edge they take in its tail.", "The rest of the states lies in shells that aren't named, such as most elements' outer s, or in no orbital, as between the atoms. Most metals' empty p shells aren't projected on, so their neighbours' counts and shares take in part of that weight.", "The d shell of La is wide enough to take in part of the neighbours' states, so its weight in the filled states and at the Fermi level can be too high.", "The f shell of La is empty in the free atom, so its count is mixed in from other states, and its weight in the filled states and at the Fermi level depends much on the projection.", "These states are calculated without spin–orbit coupling, which would split Te 5p."], "structure": {"cell": {"a": 7.718, "b": 6.406, "c": 9.11, "beta": 107.19}, "sites": [["Li", "2e", 0.2309, 0.25, 0.1825], ["La", "2e", 0.7584, 0.25, 0.0657], ["La", "2e", 0.7626, 0.25, 0.5643], ["Te", "2e", 0.0681, 0.25, 0.8878], ["Te", "2e", 0.0708, 0.25, 0.397], ["Te", "4f", 0.485, 0.0067, 0.746]], "relaxed_in": "r²SCAN+rVV10", "starting_structure": "a calculated one from the Alexandria database"}, "values": {"filled_shells": {"La 5d": {"electrons_per_atom": 1.9, "centre_eV": null, "lower_mark_eV": null, "upper_mark_eV": -1.9}, "La 4f": {"electrons_per_atom": 0.2, "centre_eV": -2.18, "lower_mark_eV": -4.3, "upper_mark_eV": -1.0}, "Te 5s": {"electrons_per_atom": 1.7, "centre_eV": -11.35, "lower_mark_eV": -12.4, "upper_mark_eV": -10.0}, "Te 5p": {"electrons_per_atom": 4.5, "centre_eV": -2.98, "lower_mark_eV": -4.6, "upper_mark_eV": -1.6}}, "states_at_the_fermi_level_per_eV_per_atom": 0.1, "mean_states_per_eV_per_atom_in_ranges_from_the_fermi_level": {"−1.5 to 0 eV": 0.14, "−0.3 to 0 eV": 0.081, "0 to 0.3 eV": 0.11, "0 to 1.5 eV": 1.25}, "shares_at_the_fermi_level_percent": {"Te 5p": 49, "La 5d": 31, "La 4f": 11, "Te 5s": 2, "the rest": 7}, "states_at_the_fermi_level_per_eV_per_atom_of_its_element": {"La 5d": 0.11, "La 4f": 0.038, "Te 5s": 0.004, "Te 5p": 0.089}}, "ground_state": {"method": "r²SCAN+rVV10", "program": "our DFT code", "energy_above_hull_meV_per_atom": 59, "magnetic_order": "none"}, "notes_on_the_results": {"notes": ["Part of La 5d lies far down, among the s bands, which pull its lower mark down to −9.7 eV, and can pull its centre too, which comes out at −3.56 eV, so neither is given as a value.", "Within 1.5 eV of the Fermi level the density of states, per eV and atom and averaged over about 0.1 eV, is highest (9.96) at the upper end of that range. Within 1.5 eV of the Fermi level it is lowest (0.067) at −0.70 eV."]}, "run_times": {"this_property": ["Our DFT code, r²SCAN+rVV10 single point with density of states (14 atoms, 120 k-points, 720-point k-mesh for the density of states): 48 s on 16 vCPUs (AMD EPYC)."]}}